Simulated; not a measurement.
{"formula": "LiBH4", "space_group": "P6_3mc", "property": "refractive index and optical absorption", "method": {"name": "r²SCAN by independent particles, moved to HSE06's gap, without excitons, local fields, phonons or spin–orbit coupling", "program": "dft", "known_error": "In our tests on 54 crystals with direct gaps over 1.2 eV, it missed the refractive index measured below the gap by 3% on average, while Abbe numbers were about a quarter too high, and absorption near the edge was often only half the measured."}, "notes": ["The onsets share the error of HSE06's gap. In our tests on 19 crystals other than halides to which it gave over 6 eV, HSE06 missed the measured gap, mostly an edge of absorption, by 0.65 eV on average, and was usually too narrow.", "The remaining notes are on the crystal's structure and ground state.", "A real form can lie above another if it is made at high pressure or temperature. DFT can also misrank two forms, as r²SCAN puts rutile above anatase, and hcp Co above bcc.", "The gap in r²SCAN is typically 20 to 30% too narrow, by our tests."], "caution": "The crystal's structure or ground state is in some doubt; see the notes after the results.", "values": {"refractive_index_at_long_wavelengths": 1.53, "electronic_permittivity": 2.35, "refractive_index_at_589_nm": 1.55, "refractive_index_at_589_nm_by_polarisation": {"across c": 1.56, "along c": 1.53}, "birefringence_at_long_wavelengths": 0.026, "birefringence_at_589_nm": 0.027, "abbe_number": 48, "onset_of_direct_absorption_at_1_per_μm_eV": 8.49, "onset_above_band_gap_eV": 0.35, "onset_of_direct_absorption_at_10_per_μm_eV": 8.49, "direct_absorption_at_589_nm_per_μm": 0, "efficiency_of_an_ideal_solar_cell_0.5_μm_thick_by_direct_absorption_percent": 0.0}, "structure": {"cell": {"a": 4.186, "c": 7.231}, "sites": [["Li", "2b", "1/3", "2/3", 0], ["B", "2b", "1/3", "2/3", 0.4281], ["H", "2b", "1/3", "2/3", 0.2606], ["H", "6c", 0.1757, 0.8243, 0.4852]], "relaxed_in": "r²SCAN", "starting_structure": "a calculated one from the Materials Project"}, "ground_state": {"method": "r²SCAN", "program": "dft", "energy_above_hull_meV_per_atom": 35, "magnetic_order": "none"}, "notes_on_the_results": {"notes": ["Every transition is moved up by 0.82 eV, which makes the least direct gap 8.49 eV, as in HSE06. The band gap in HSE06 is 8.13 eV, and without phonons nothing is absorbed between the two.", "The transition across r²SCAN's least direct gap, at Γ, is allowed: its Kane energy 2|p|²/m is 3.90 eV, as a mean over polarisations (5.9 across c and 0.00 along c). That is summed over the 4 transitions within about 0.03 eV of the lowest.", "Up to 15 eV, the mean ε₂, smoothed by 0.1 eV, has peaks of 5.7 at 9.3 eV, 6.4 at 10.5 eV and 3.0 at 12.2 eV.", "The remaining notes are on the crystal's structure and ground state.", "The crystal lies 35 meV per atom above another structure of this formula, one from the Materials Project in space group Pnma."]}, "run_times": {"this_property": ["HSE06 single point with band energies (12 atoms, 75 k-points, bands at 8 k-points): 7 s on 16 vCPUs (AMD EPYC).", "r²SCAN single point with independent-particle optics (12 atoms, 196 k-points, 44 bands, k·p interpolation between the k-points): 21 s on 4 vCPUs (AMD EPYC).", "r²SCAN single point with independent-particle optics (12 atoms, 196 k-points, 1 k-point for the optics, 24 empty bands): 7 s on 4 vCPUs (AMD EPYC).", "Together these used 3.7 vCPU-minutes."]}}